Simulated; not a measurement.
{"formula": "CuFeO2", "space_group": "R-3m", "property": "the electronic and static permittivities, Born charges and optical vibrations at Γ", "method": {"name": "the dielectric response, starting from the crystal as relaxed in revPBE+D3", "program": "our DFT code", "as_run": ["Our DFT code calculated the response to a field and the vibrations at Γ by perturbation theory in revPBE+D3, for the relaxed crystal, in its magnetic order and averaged over that order's domains. The k-mesh may be coarse for the vibrations. It wasn't refined further, since a small error in their forces would change the static permittivity by under 4%."], "in_general": "Perturbation theory gives the electronic permittivity and, except in most magnets, the Born charges. Where it can't take the ground state's functional, another stands in. Harmonic vibrations give the ions' part. Against measurements, r²SCAN's electronic permittivity was typically 5% off (HSE06's 2%), at worst 31% high or 66% low, and the top frequency 3%. Across 120 crystals, r²SCAN's static permittivity was typically 4% off below 20, and 21% above. Our DFT code gives the electrons' response and force constants. A repeat uses VASP. Our own scripts take slopes where runs give only forces or Berry phases, impose symmetry and sum rules, find the modes, and apply Gonze and Lee's formulas.", "caveats": ["In our tests r²SCAN's ε∞ was 7% above measurement in GaAs, but 29% in Cu₂O, whose band edge has d states."]}, "caution": "Some of these results are doubtful; see the notes after them.", "values": {"electronic_permittivity": null, "static_permittivity": null, "refractive_index": null, "birefringence": null, "lowest_optical_vibration_at_Γ_in_cm⁻¹": null, "highest_vibration_at_Γ_without_the_longitudinal_shift_in_cm⁻¹": null, "highest_vibration_at_Γ_with_the_longitudinal_shift_in_cm⁻¹": null}, "structure": {"cell": {"a": 3.02, "c": 17.25}, "sites": [["Cu", "3a", 0, 0, 0], ["Fe", "3b", 0, 0, 0.5], ["O", "6c", 0, 0, 0.1063]], "relaxed_in": "revPBE+D3", "starting_structure": "a measured one from the Crystallography Open Database"}, "notes_on_the_results": {"notes": ["Our DFT code calculated the response to a field and the vibrations at Γ by perturbation theory in revPBE+D3, for the relaxed crystal, in its magnetic order and averaged over that order's domains. The k-mesh may be coarse for the vibrations. It wasn't refined further, since a small error in their forces would change the static permittivity by under 4%.", "This tool's values are printed only as calculated, and are too unsure to count as results. In revPBE+D3 the least direct gap is only 0.29 eV, which is under the limit that we set for relying on the response to a field.", "Electronic permittivity ε∞, with the ions held: 27.81 in the plane of a and b and 19.94 along c, with a mean of 25.18. Well below the gap and above the vibrations, the mean gives a refractive index of 5.018, and the birefringence is 0.808, with the lower index for a field along c. In revPBE+D3, whose gaps are usually too narrow, the least direct gap is only 0.29 eV, so the index and the figures that follow from it may be too large. In our tests r²SCAN's ε∞ was 7% above measurement in GaAs, but 29% in Cu₂O, whose band edge has d states.", "Born charges in e, as means over directions: Cu +0.68, Fe +5.27 (principal values +3.43, +6.20 and +6.20), O −2.97 (principal values −3.41, −3.41 and −2.11).", "Static permittivity, with the ions free and the cell held: 63.5 in the plane of a and b and 24.1 along c, with a mean of 50.4. Of the 25.2 that the ions add to the mean, 19.8 comes from the vibration at 275 cm⁻¹ (kinetic energy 75% O and 21% Fe) and 3.99 from that at 110 cm⁻¹ (55% Cu and 42% Fe). The polar vibrations' mean frequency, weighted by what each adds and taken over inverse squares, is 205 cm⁻¹.", "Optical vibrations at Γ, without the longitudinal shift, in cm⁻¹: 110* (×2), 275* (×2), 296 (×2), 303*, 591*, 633. Those marked * are infrared-active. The lowest one's kinetic energy is 55% Cu and 42% Fe, and the highest one's 100% O. With the field that a long polar wave brings, the polar vibrations reach 618 cm⁻¹ at most, so the highest frequency is still the 633 of one that isn't polar."], "on_the_method": {"caveats": ["This tool's values are printed only as calculated, and are too unsure to count as results.", "In revPBE+D3, whose gaps are usually too narrow, the least direct gap is only 0.29 eV, so the index and the figures that follow from it may be too large."]}}, "run_times": {"this_calculation": ["Our DFT code, revPBE+D3 DFPT Γ-point phonons, permittivity and Born charges with their ground state (16 atoms, 216 k-points, 1,024-point k-mesh for the field's response in a reduced basis, spin-polarised): 51 min on 16 vCPUs (AMD EPYC)."]}}